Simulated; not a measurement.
{"molecule": "Sn(NH2)", "what": "The cross section and rate for the ionisation of amidotin by electrons, with its polarisability, in the gas", "formula": "H2NSn", "ligands": {"NH2": "amido"}, "about": "Each species is calculated as one molecule in vacuum, in its lowest form found. Molecules are chosen to fill series, and some have never been made.", "series": ["The ions of M(NH2), in the gas", "The ions of SnX, in the gas", "The ions of SnHₙ(NH2), in the gas", "The ions of SnMeₙ(NH2), in the gas", "The ions of SnFₙ(NH2), in the gas", "The ions of SnClₙ(NH2), in the gas", "The ions of Sn(NH2)ₙ, in the gas"], "method": {"structure": "The lowest form found of the neutral, a doublet, from starts that the learned potential OrbMol-v2 proposed. It was relaxed in ωB97X-D3(BJ), in PySCF.", "cross_section": "The binary-encounter-Bethe (BEB) model of Kim and Rudd (Phys. Rev. A 50, 3954), a formula with no fitted constant, on the binding and kinetic energies of Hartree–Fock orbitals from PySCF 2.15.1. Those are in def2-TZVP. The level with the largest share (95%) of the orbital that ωB97X-D3(BJ)'s ion lacks is moved to ωB97M-V's vertical ionisation energy, as is any that lies above that, and the others keep Hartree–Fock's energies, which are often too deep. The rates depend strongly on those levels, so they're rougher than the peak. It's the total over all the ions that a collision gives, but leaves out excitation followed by autoionisation. Orbitals of like energies are listed together. Atoms beyond Ne have that basis uncontracted, and SBKJC core potentials, after Huo and Kim (Chem. Phys. Lett. 319, 576). Ionisation from those cores is left out.", "on_G₀W₀'s_levels": "The same sum, on ωB97X-D3(BJ)'s orbitals in that basis, with their binding energies from PySCF's G₀W₀ (density-fitted, by analytic continuation), and with no level moved. Each estimates a band of the photoelectron spectrum, without spin–orbit coupling, though beyond about 20 eV a real band often breaks up into satellites. Levels that DFT puts deeper than 40 eV only keep DFT's energies, and are marked so. A level's make-up is Löwdin's, in the free atoms' orbitals. Each spin has levels of its own, which only roughly stand for the ion's multiplets.", "dipole_and_polarisability": "ωB97M-V without its VV10 term, in PySCF, with all electrons in x2c-TZVPPall and diffuse functions. The polarisability is the electronic part alone, from the dipole in small static fields."}, "checks_against_measurements": ["On 13 measured peak cross sections of main-group molecules (etchants, CO2 and halides of Si, Ga, Ge and Sn), BEB on Hartree–Fock's levels is off by a mean of 1.54 Å² (20.6%), and it misses the limits that were set beforehand (20% in values, 50% in their differences, and 85% of those with the right sign). Its mean signed error is -9.8%, and its largest is 3.71 Å². Its differences between related molecules are 38% off, and 10 of the 11 that are clearly not zero have the right sign. On those 13, BEB on G₀W₀'s levels is off by 22.7%, and misses the limits too. On 7 more (alcohols, oxides of nitrogen and C2H2), which are too few to judge, the two are off by 12.5% and 20.6%, or 16.1% and 19.5% with a rough value for SiMe4.", "The rates, and the cross sections away from the peak, aren't checked.", "On 240 measured photoelectron bands up to 20 eV, of 50 small closed-shell molecules with no metal (matched in order), G₀W₀ is off by a mean of 0.24 eV (1.6%) and at most 1.0 eV, which passes the limit of 3% that was set beforehand. On 58 measured first bands of closed shells, many with heavy atoms, G₀W₀ is off by a mean of 0.15 eV (1.3%) and at most 0.5 eV, which passes the limit of 3% that was set beforehand. Radicals' aren't checked.", "On 16 measured polarisabilities (of hydrides, halides, three metallocenes and OsO4), ωB97M-V is off by a mean of 0.31 Å³ (3.6%), which passes the limit of 6% that was set beforehand, as do its trends. It had no case like this one, so this counts as unchecked."], "vertical_ionisation_energy_eV": {"ωB97M-V": 6.61, "PBE0-D3(BJ)": 6.66, "r²SCAN-D4": 6.72, "B2GP-PLYP-D3(BJ)": 6.58, "CCSD(T)": 6.63}, "Hartree–Fock_orbitals_[binding_eV,kinetic_eV,electrons]": [[6.8, 8.7, 1, "moved to the ionisation energy"], [10.1, 16.6, 1], [10.6, 36.3, 2], [11.1, 21.3, 1], [16.1, 27.2, 1], [16.9, 22.6, 1], [17.3, 35.0, 2], [29.9, 48.7, 2], [422.6, 601.9, 2]], "BEB_cross_section_Å²": {"8 eV": 0.497, "10 eV": 1.13, "12 eV": 1.99, "15 eV": 3.22, "20 eV": 4.81, "30 eV": 6.6, "50 eV": 7.53, "70 eV": 7.38, "100 eV": 6.77, "200 eV": 4.98, "500 eV": 2.77, "1000 eV": 1.64}, "its_peak": {"eV": 54, "Å²": 7.54}, "BEB_rate_coefficient_for_Maxwellian_electrons_m³_per_s": {"kT = 2 eV": {"value": 1.3e-15, "with_the_methods'_highest_and_lowest_ionisation_energies": [1.2e-15, 1.3e-15]}, "kT = 3 eV": {"value": 5.8e-15, "with_the_methods'_highest_and_lowest_ionisation_energies": [5.5e-15, 5.9e-15]}, "kT = 5 eV": {"value": 2.3e-14, "with_the_methods'_highest_and_lowest_ionisation_energies": [2.2e-14, 2.3e-14]}, "kT = 10 eV": {"value": 7.8e-14, "with_the_methods'_highest_and_lowest_ionisation_energies": [7.7e-14, 7.9e-14]}}, "on_G₀W₀'s_levels": {"G₀W₀_levels_[binding_eV,kinetic_eV,electrons,make-up]": [[6.7, 9.0, 1, "96% Sn 5p"], [9.8, 36.6, 2, "88% N 2p"], [10.2, 20.9, 1, "49% Sn 5s, 22% Sn 5p"], [10.8, 24.1, 1, "41% Sn 5s, 28% N 2p"], [15.1, 24.3, 1, "53% N 2p, 39% Sn 5s"], [15.5, 21.1, 1, "49% Sn 5s, 46% N 2p"], [16.2, 35.7, 2, "65% N 2p, 32% H 1s"], [25.9, 49.5, 2, "62% N 2s, 28% H 1s"], [391.5, 601.4, 2, "100% N 1s", "DFT's"]], "BEB_cross_section_Å²": {"8 eV": 0.468, "10 eV": 1.12, "12 eV": 2.07, "15 eV": 3.32, "20 eV": 5.08, "30 eV": 6.99, "50 eV": 7.99, "70 eV": 7.83, "100 eV": 7.18, "200 eV": 5.28, "500 eV": 2.94, "1000 eV": 1.74}, "its_peak": {"eV": 54, "Å²": 8.0}, "BEB_rate_coefficient_for_Maxwellian_electrons_m³_per_s": {"kT = 2 eV": 1.3e-15, "kT = 3 eV": 5.9e-15, "kT = 5 eV": 2.4e-14, "kT = 10 eV": 8.2e-14}, "agreement": "Its first level, at 6.65 eV, is 1% above ωB97M-V's vertical ionisation energy without its spin–orbit shift. Its peak is 6% above that on Hartree–Fock's levels, and its rate at kT = 3 eV is 2% above theirs."}, "in_ωB97M-V": {"dipole_moment_D": 0.64, "mean_polarisability_Å³": 9.18}, "atoms_in_ωB97X-D3(BJ)_Å": "Sn 0.000 0.000 0.000; N -0.656 0.065 -1.898; H -0.325 -0.538 -2.637; H -1.360 0.703 -2.237", "run_times": ["ωB97X-D3(BJ) relaxations of a neutral species, with its vibrations, and its single points in four functionals and with spin–orbit coupling, and its ions at that structure, its Hartree–Fock orbitals and its dipole in small fields, in PySCF (4 atoms): 127 s on 4 vCPUs (AMD EPYC).", "ωB97X-D3(BJ) single points of a neutral and its cation, with the neutral's Hartree–Fock orbitals and G0W0 levels, in PySCF (4 atoms): 23 s on 4 vCPUs (Intel Xeon)."]}